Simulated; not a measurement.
{"formula": "MgZnS2", "space_group": "Cm", "property": "infrared spectrum", "method": {"name": "r²SCAN, from the harmonic vibrations at Γ and the Born charges", "program": "dft", "known_error": "In our tests of r²SCAN on 200 measured infrared and Raman lines of 41 crystals, half of the frequencies were within 1.6% and nine in ten within 7%, soft ones worst, but no intensity was compared with a measurement."}, "notes": ["By symmetry, the optical modes are 14A′ + 7A″, seen in both Raman and infrared spectra.", "Only a few kinds of bond are examined in naming a mode's motion, so it may also stretch others.", "The lines are at their harmonic, transverse frequencies. Stability away from Γ wasn't calculated. Intensities are areas, averaged over directions and for a mole of the formula as it's written. A relative one has the largest as 100. Brackets give the direction of the field that is absorbed. Only the main shares of the kinetic energy are given.", "The remaining notes are on the crystal's structure and ground state.", "The gap in r²SCAN is typically 20 to 30% too narrow, by our tests."], "caution": "Some of these results are doubtful; see the notes after them.", "structure": {"cell": {"a": 12.955, "b": 3.899, "c": 6.781, "beta": 99.9}, "sites": [["Mg", "2a", 0, 0, 0], ["Mg", "2a", 0.2462, 0, 0.7398], ["Zn", "2a", 0.4947, 0, 0.4924], ["Zn", "2a", 0.7485, 0, 0.249], ["S", "2a", 0.1913, 0, 0.0678], ["S", "2a", 0.4372, 0, 0.8008], ["S", "2a", 0.6784, 0, 0.5451], ["S", "2a", 0.9322, 0, 0.3161]], "relaxed_in": "r²SCAN", "starting_structure": "a calculated one from the Alexandria database"}, "values": {"infrared_active_lines": 21, "strongest_line_cm-1": 345, "its_intensity_km_per_mol": 216, "total_intensity_km_per_mol": 1322, "highest_polar_longitudinal_frequency_cm-1": 418, "lines": [{"frequency_cm-1": 74, "symmetry": "A″ (∥ b)", "relative_intensity": 0, "raman_active": true, "kinetic_energy": "Zn 64%, S 29%"}, {"frequency_cm-1": 77, "symmetry": "A′ (⊥ b)", "relative_intensity": 0, "raman_active": true, "kinetic_energy": "Zn 52%, S 34%"}, {"frequency_cm-1": 99, "symmetry": "A″ (∥ b)", "relative_intensity": 0, "raman_active": true, "kinetic_energy": "S 39%, Zn 31%, Mg 30%"}, {"frequency_cm-1": 103, "symmetry": "A″ (∥ b)", "relative_intensity": 0, "raman_active": true, "kinetic_energy": "S 45%, Mg 38%, Zn 17%"}, {"frequency_cm-1": 126, "symmetry": "A′ (⊥ b)", "relative_intensity": 0, "raman_active": true, "kinetic_energy": "Zn 64%, S 22%"}, {"frequency_cm-1": 129, "symmetry": "A′ (⊥ b)", "relative_intensity": 2, "raman_active": true, "kinetic_energy": "Zn 36%, S 34%, Mg 30%"}, {"frequency_cm-1": 210, "symmetry": "A′ (⊥ b)", "relative_intensity": 9, "raman_active": true, "kinetic_energy": "Zn 55%, S 28%, Mg 16%"}, {"frequency_cm-1": 219, "symmetry": "A′ (⊥ b)", "relative_intensity": 2, "raman_active": true, "kinetic_energy": "Zn 41%, S 39%, Mg 21%"}, {"frequency_cm-1": 249, "symmetry": "A′ (⊥ b)", "relative_intensity": 10, "raman_active": true, "kinetic_energy": "S 47%, Mg 28%, Zn 25%"}, {"frequency_cm-1": 266, "symmetry": "A″ (∥ b)", "relative_intensity": 95, "raman_active": true, "kinetic_energy": "S 74%, Zn 25%", "motion": "stretches Zn–S"}, {"frequency_cm-1": 276, "symmetry": "A″ (∥ b)", "relative_intensity": 4, "raman_active": true, "kinetic_energy": "S 79%, Zn 21%", "motion": "stretches Zn–S"}, {"frequency_cm-1": 281, "symmetry": "A′ (⊥ b)", "relative_intensity": 68, "raman_active": true, "kinetic_energy": "S 79%, Zn 17%", "motion": "stretches Zn–S"}, {"frequency_cm-1": 294, "symmetry": "A′ (⊥ b)", "relative_intensity": 55, "raman_active": true, "kinetic_energy": "S 79%", "motion": "stretches Zn–S"}, {"frequency_cm-1": 301, "symmetry": "A′ (⊥ b)", "relative_intensity": 51, "raman_active": true, "kinetic_energy": "S 83%", "motion": "stretches Zn–S"}, {"frequency_cm-1": 319, "symmetry": "A′ (⊥ b)", "relative_intensity": 11, "raman_active": true, "kinetic_energy": "S 93%", "motion": "stretches Zn–S"}, {"frequency_cm-1": 342, "symmetry": "A′ (⊥ b)", "relative_intensity": 0, "raman_active": true, "kinetic_energy": "Mg 58%, S 42%", "motion": "stretches Mg–S"}, {"frequency_cm-1": 345, "symmetry": "A′ (⊥ b)", "relative_intensity": 100, "raman_active": true, "kinetic_energy": "Mg 51%, S 49%", "motion": "stretches Mg–S"}, {"frequency_cm-1": 347, "symmetry": "A″ (∥ b)", "relative_intensity": 28, "raman_active": true, "kinetic_energy": "Mg 54%, S 46%", "motion": "stretches Mg–S"}, {"frequency_cm-1": 351, "symmetry": "A″ (∥ b)", "relative_intensity": 72, "raman_active": true, "kinetic_energy": "Mg 53%, S 47%", "motion": "stretches Mg–S"}, {"frequency_cm-1": 358, "symmetry": "A′ (⊥ b)", "relative_intensity": 97, "raman_active": true, "kinetic_energy": "Mg 54%, S 45%", "motion": "stretches Mg–S"}, {"frequency_cm-1": 360, "symmetry": "A′ (⊥ b)", "relative_intensity": 7, "raman_active": true, "kinetic_energy": "Mg 57%, S 43%", "motion": "stretches Mg–S"}]}, "ground_state": {"method": "r²SCAN", "program": "dft", "energy_above_hull_meV_per_atom": 28, "magnetic_order": "none"}, "notes_on_the_results": {"notes": ["The second strongest line, at 358 cm⁻¹, is 97% as strong as the strongest, so a small error could make them change places.", "The Born charges, as means over directions and each element's atoms, are 1.94 for Mg, 1.96 for Zn and −1.95 for S."]}, "run_times": {"this_property": ["r²SCAN DFPT Γ-point phonons, permittivity and Born charges with their ground state (8 atoms, 60 k-points, further k-points of its own for the field's response): 33 s on 16 vCPUs (Intel Xeon)."]}}